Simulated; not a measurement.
{"formula": "MnIrTe4", "space_group": "P2/m", "property": "magnetic moments under pressure", "method": {"name": "r²SCAN+rVV10, from cells of slightly less and more volume with the shape and atoms relaxed, at 0 K", "program": "dft", "known_error": "In our tests of r²SCAN on three strongly magnetic metals, the net moment's fall with pressure was within 12% of the measured one in two of them, but three times too small in YFe₂, and in 29 crystals whose d ln m/d ln V was 1 or more, another meta-GGA found no magnetic order in half, and typically differed by a factor of two in the rest."}, "notes": ["Its molecules, chains or layers are only weakly bound to one another, so the modulus, and any slope per GPa, is rough.", "The values leave out spin–orbit coupling.", "The remaining notes are on the crystal's structure and ground state.", "r²SCAN+rVV10 can give a metal moments that are too large, or that the real one lacks, and can choose the wrong order."], "structure": {"cell": {"a": 5.558, "b": 3.984, "c": 6.875, "beta": 90.74}, "sites": [["Mn", "1a", 0, 0, 0], ["Ir", "1f", 0, 0.5, 0.5], ["Te", "2m", 0.2536, 0, 0.3483], ["Te", "2n", 0.2519, 0.5, 0.8306]], "relaxed_in": "r²SCAN+rVV10", "starting_structure": "a calculated one from the Alexandria database"}, "values": {"log_moment_slope_with_log_volume": 0.74, "hydrostatic_bulk_modulus_GPa": 44.1}, "ground_state": {"method": "r²SCAN+rVV10", "program": "dft", "energy_above_hull_meV_per_atom": 40, "magnetic_order": "antiferromagnetic"}, "notes_on_the_results": {"notes": ["With 2% less and more volume (steps of 0.02 in ln V), and the shape and atoms relaxed, in the same magnetic order, the pressure changes by +0.95 and −0.82 GPa, which is a bulk modulus of 44.1 GPa. Each 1% of volume changes a by 0.60%, b by 0.17% and c by 0.23%, and the angles too.", "The integral of the spin density's size, which is 0.78 μB per atom, changes by −1.48% when squeezed and by +1.49% when stretched, so d ln m/d ln V is 0.74."]}, "run_times": {"this_property": ["r²SCAN+rVV10 relaxation in a fixed cell, 9 runs (12 atoms, 294 k-points, spin-polarised): from 21 s (1 step) to 63 s (4 steps) on 16 vCPUs (AMD EPYC), summing to 5.8 min."]}}